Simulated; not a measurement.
{"film": "amorphous In–Ga oxide (In:Ga = 1:2)", "defect": "one H in an oxygen vacancy", "series": "Single H atoms in oxygen vacancies in amorphous In–Ga oxide (In:Ga = 1:2), from site to site", "method": "Plane-wave PAW DFT in our DFT code, at the one k-point (¼, ¼, ¼) and at the film's own fixed lattice. r²SCAN found the structures, with the middle of a smooth cutoff at 330 eV in the searches and then at 540 eV. HSE06, DD-PBE0 and HISS are single points at those structures, at 510 eV. DD-PBE0 has 1/ε∞ = 0.284 of exact exchange, by the film's calculated ε∞, and HISS is a double range-separated hybrid. An even number of electrons was relaxed without spin, and then tested for a lower magnetic state in r²SCAN, but in the hybrids only at saddles with a narrow gap. \"HSE06, relaxed\" is no single point, but has each structure converged again in HSE06. At each charge DFT relaxed starting structures about the site, and for a full shell that stayed there a learned potential proposed more. The lowest form at the site was taken, which needn't be the lowest in the cell. Where hops were searched, it then settled, step by step, into any lower minimum that it reaches with its electrons kept, either over less than 0.2 eV or, if that minimum is no hop away, by a way no higher than its lowest hop. Values are for the settled form unless they say otherwise. Only forms with the H on metal were searched, and a hydroxyl beside trapped electrons may lie lower. Further electrons count as the defect's if a metal within 4.2 Å of the H has a good share of them, so their trap may be a new bond beside it. Some starts at −1 moved metals or an O by 1 to 3 Å to make room for one, and how fast such a form arises is unknown. The learned potential followed up only the first round of those starts, and only where that gave a new or lower form. A formation energy has the Fermi level at the conduction edge, counts O from ½O₂ and H from ½H₂ at rest, and has Kumagai and Oba's correction for a charge's images. A level (q/q′) is the Fermi level at which those charges tie. Levels are counted from the same method's conduction edge in the perfect cell, with its atoms at rest, so a negative one is in the gap and a positive one in the band. That edge is at Γ, from a 2×2×2 mesh. Electrons that spread over more than a quarter of the atoms are the band's, and give no value. Atoms' shares and charges, lengths and harmonic wavenumbers are r²SCAN's. A free energy adds the ideal gas and three modes for each atom that comes or goes, and no other change in the film's vibrations or edges. To see whether the glass itself had relaxed, each full shell's form was undone, with any missing O put back in the best of up to 25 holes. A form one hop away wasn't, and may include such a gain. It's the end of one of the lowest few hops, and others may end lower. In, Ga and Zn count as bonded to O within 2.65, 2.35 and 2.5 Å, and to H within 2.45, 2.2 and 2.25. A bond to O is broken or made if it passes that by 0.15 Å on both sides. Coordinates are in Å from the O, the vacant site, the H or the middle of two H.", "film's_making": "The film is modelled by 8 cubic, periodic and stoichiometric cells of 180 atoms, with no surface and no hydrogen of their own. A learned potential cooled each from a melt, at 10 K/ps from 1,900 to 700 K, at no pressure. r²SCAN relaxed the cells to zero pressure, though a cube keeps a shear stress of about 1 GPa, and aged them: it put a vacancy (neutral, and +2) or a proton at each O, or a hydride beside each metal atom, relaxed, undid that and relaxed again, and kept any form that was over 0.04 eV lower with no O–O or metal–metal bond. A wider search can still find lower ones. A sputtered or ALD film isn't made so, and its structure may differ.", "known_errors": "At 34 sites r²SCAN's search was repeated with twice the effort and another seed. Of their 60 forms, 49 kept their energy within 0.05 eV. Seven came out lower, by up to 0.4 eV (about 30% of r²SCAN's gap), and four higher, by up to 0.75. Forms in five compositions were relaxed again in cells eight times as large, in r²SCAN at the lower cutoff and with no new search. Some bare vacancies then gave their electrons to the band, and fell by 0.4 to 1.5 eV (30% of r²SCAN's gap or more), so the small cell can hold forms that a film wouldn't. They were all three neutral ones whose filled level lay within 0.3 eV of the conduction edge, three of 13 from there to 0.7, and seven of nine at +1 within 0.6, but none of 13 deeper forms. With electrons kept at the defect, 39 levels moved by 0.05 eV (root mean square; 4% of that gap), and 81 formation energies by 0.06, but 20 others, in which more than five atoms move over 0.5 Å, by 0.18 (15%). At the same structures, 16 r²SCAN levels differed in VASP by 0.04 eV, and 40 formation energies by 0.07 (root mean squares; 3 and 5% of the gap). From each method's conduction edge, 29 levels lay on average 0.57 eV higher in r²SCAN than in the RPA with G₀W₀'s edge, and 0.40 higher in HSE06 (19 and 14% of G₀W₀'s gap). DD-PBE0's and HISS's differed from the RPA's by 2 and 5% of it (root mean squares), though their gaps are 17% wider. Those tests were made before starts that rearrange the film were added at −1. With about twice the starts, that form's energy then stayed within 0.05 eV at 11 of 16 sites, fell at two, by up to 0.7 eV (about half of r²SCAN's gap), and rose at three, by up to 0.5. In cells eight times as large, 20 forms with two electrons trapped beside one H were relaxed again too. Five of the nine whose filled level lay over r²SCAN's conduction edge or within 0.3 eV of it gave them to the band, but none of 11 deeper ones. With their electrons kept, their levels moved by 0.05 eV (root mean square; 3% of r²SCAN's gap). ", "lab_check": "We found no measured thermodynamic level or formation energy of this defect in an amorphous film, so those and their trends with composition are unchecked. In crystalline ZnO, r²SCAN makes H on an O site a shallow donor, as is observed. Five of hydrogen's harmonic wavenumbers in crystalline ZnO and In₂O₃ were 5.3% from measured ones in r²SCAN (root mean square, with the stretches' anharmonicity taken out), which just misses our bar of 5%. This defect's two were 8% low and 5% high. HSE06's gap of amorphous InGaZnO₄ is 21% under measured ones, and DD-PBE0's and HISS's are 8 to 9% over.", "cell": {"atoms": "In24 Ga48 O108", "side_Å": 13.07, "film's_density_g/cm³": 5.82}, "site": "cell 6, site 135 (Ga3), an O that was chosen at random, apart from its cell's others", "that_O_in_the_perfect_film": {"its_metals_(and_how_many_O_each_has)": "Ga at 1.85 Å (4 O), Ga at 1.92 Å (4 O), Ga at 1.94 Å (5 O)", "Bader_charge_e": -1.33, "electron's_potential_energy_over_the_mean_at_O_eV": -0.3, "atoms_within_3.5_Å_xyz": "O 0.00 0.00 0.00; Ga 0.24 -0.78 1.66; Ga 0.52 -1.22 -1.39; Ga -1.60 1.03 -0.37; O -0.12 2.54 -0.86; O -1.00 -0.76 -2.38; O -1.67 1.86 1.27; O 0.54 -2.74 -0.34; O -1.19 -1.96 1.74; O 2.16 -0.61 -1.83; In 1.99 2.26 -0.43; O 1.94 -1.08 2.16; O -3.07 -0.27 -0.47; O -0.43 0.15 3.18; O 1.28 2.87 1.45"}, "cell's_gap_eV": {"r²SCAN": 1.98, "HSE06": 3.03, "DD-PBE0": 4.06, "HISS": 4.0, "HSE06, relaxed": 3.09}, "calculated_static_permittivity_in_the_correction": 12.8, "charges": [{"charge": "+1", "starting_structures": "26", "hydrogen_is": "H on metal", "hydrogen": [{"nearest_O_Å": 2.691, "its_metals": "Ga at 1.56 Å (3 O)", "Bader_charge_e": -0.39}], "from_the_chosen_site_Å": 0.76, "film's_change": {"furthest_move": "Ga by 1.05 Å", "move_over_0.5_Å": "2 Ga", "bonds_broken": "1 In–O and 1 Ga–O", "bonds_made": "2 Ga–O"}, "atoms_within_3.5_Å_xyz": "H 0.00 0.00 0.00; Ga -0.34 -0.77 1.31; In 1.36 2.06 -0.63; O -2.10 1.35 1.00; O 1.29 -1.35 1.96; O -0.66 2.48 -1.09; O 1.39 -1.05 -2.20; O -1.81 -1.96 1.28; O 0.64 2.66 1.27; Ga -0.12 -2.09 -2.24; O 2.96 0.91 0.31; O -0.14 -3.04 -0.63; Ga 2.83 -0.84 1.05; O -1.02 -0.08 2.99; O -1.66 -1.05 -2.56; Ga -3.27 1.04 -0.33", "H's_wavenumbers_cm⁻¹": [1883, 687, 616], "formation_energy_eV": {"r²SCAN": 2.65, "HSE06": 2.7, "DD-PBE0": 3.16, "HISS": 3.31, "HSE06, relaxed": 2.73}, "of_which_the_images'_correction_in_r²SCAN_eV": 0.08, "to_add_for_a_free_energy_eV": {"for its O, against 0.2 bar of O₂": {"100 °C": -0.4}, "for its H, against 0.05 bar of H₂": {"100 °C": 0.31}, "note": "Those two gases can't be in equilibrium together. In H₂, water sets a far lower potential for O, which wasn't calculated."}}, {"charge": "0", "starting_structures": "7, of which 6 gave electrons to the conduction band", "hydrogen_is": "H on metal", "hydrogen": [{"nearest_O_Å": 2.283, "its_metals": "Ga at 1.54 Å (3 O), Ga at 2.08 Å (4 O)", "Bader_charge_e": -0.43}], "trapped_electrons": {"of_the_highest_filled_level": "Ga with 3 O has 31% (and gains 0.49 e), In with 5 O has 8% (and gains 0.13 e)", "closest_of_those_metals": "Ga–In at 3.43 Å, against 3.54 in the perfect film"}, "from_the_chosen_site_Å": 0.97, "film's_change": {"furthest_move": "O by 1.93 Å", "move_over_0.5_Å": "2 O and 1 In", "bonds_broken": "3 In–O and 1 Ga–O", "bonds_made": "3 In–O and 1 Ga–O"}, "trapped_electrons'_Kohn–Sham_level_eV": {"r²SCAN": -0.66, "HSE06": -1.2, "DD-PBE0": -2.13, "HISS": -1.79, "HSE06, relaxed": -1.19}, "formation_energy_eV": {"r²SCAN": 5.49, "HSE06": 5.37, "DD-PBE0": 5.43, "HISS": 5.73, "HSE06, relaxed": 5.37}}, {"charge": "−1", "starting_structures": "70, of which 37 gave electrons to the conduction band, 3 trapped their charge elsewhere in the film and 4 went to another place or bonding", "hydrogen_is": "H on metal", "hydrogen": [{"nearest_O_Å": 2.243, "its_metals": "Ga at 1.53 Å (3 O)", "Bader_charge_e": -0.41}], "trapped_electrons": {"of_the_highest_filled_level": "Ga with 3 O has 23% (and gains 0.74 e), In with 4 O has 15% (and gains 0.41 e)", "closest_of_those_metals": "Ga–In at 2.77 Å, against 4.09 in the perfect film"}, "from_the_chosen_site_Å": 1.15, "film's_change": {"furthest_move": "Ga by 0.98 Å", "move_over_0.5_Å": "2 Ga, 1 In and 1 O", "bonds_broken": "2 In–O and 1 Ga–O", "bonds_made": "1 Ga–O"}, "atoms_within_3.5_Å_xyz": "H 0.00 0.00 0.00; Ga -1.29 0.70 0.45; O -0.25 -1.34 -1.78; Ga 1.27 -0.68 2.22; O -0.85 1.53 2.04; O -2.61 -0.62 0.15; In 2.34 1.26 0.56; O 0.81 2.60 -0.11; O -1.86 1.88 -0.99; Ga -1.92 -1.80 -1.13; O -0.29 -1.88 2.17; Ga 1.33 -2.21 -1.32; Ga -0.19 2.65 -1.59; O 2.79 -1.11 -1.17; O 1.31 -3.12 0.31; O 0.34 1.66 -3.05", "H's_wavenumbers_cm⁻¹": [2046, 830, 577], "trapped_electrons'_Kohn–Sham_level_eV": {"r²SCAN": -0.47, "HSE06": -1.1, "DD-PBE0": -2.02, "HISS": -1.67, "HSE06, relaxed": -1.16}, "formation_energy_eV": {"r²SCAN": 4.92, "HSE06": 4.45, "DD-PBE0": 4.04, "HISS": 4.34, "HSE06, relaxed": 4.41}, "of_which_the_images'_correction_in_r²SCAN_eV": 0.13, "to_add_for_a_free_energy_eV": {"for its O, against 0.2 bar of O₂": {"100 °C": -0.4}, "for its H, against 0.05 bar of H₂": {"100 °C": 0.33}, "note": "Those two gases can't be in equilibrium together. In H₂, water sets a far lower potential for O, which wasn't calculated."}}], "level_(+1/−1)_from_the_conduction_edge_eV": {"r²SCAN": 1.14, "HSE06": 0.87, "DD-PBE0": 0.44, "HISS": 0.52, "HSE06, relaxed": 0.84}, "stable_charge_at_the_conduction_edge,_before_any_hop": {"r²SCAN": "+1", "HSE06": "+1", "DD-PBE0": "+1", "HISS": "+1", "HSE06, relaxed": "+1"}, "those_methods_agree_on_it": true, "formation_energy_of_this_site's_vacancy_with_no_H,_before_any_settling_elsewhere,_by_charge_eV": {"+2": {"r²SCAN": 3.05, "HSE06": 3.27, "DD-PBE0": 4.2, "HISS": 4.39, "HSE06, relaxed": 3.32}, "0": {"r²SCAN": 3.61, "HSE06": 3.38, "DD-PBE0": 3.45, "HISS": 3.8, "HSE06, relaxed": 3.38}}, "energy_of_filling_it_from_H₂,_for_each_H,_with_electrons_at_the_conduction_edge_eV": {"from charge 0 to +1": {"r²SCAN": -0.97, "HSE06": -0.68, "DD-PBE0": -0.29, "HISS": -0.49, "HSE06, relaxed": -0.65}, "from charge +2 to +1": {"r²SCAN": -0.4, "HSE06": -0.57, "DD-PBE0": -1.04, "HISS": -1.08, "HSE06, relaxed": -0.59}}, "notes": ["At charge −1, a start whose charge was trapped further off, and so doesn't count as this defect's, lay 0.3 eV lower in the search.", "At charge −1, a start in which the vacancy or its H went to another place or bonding lay 0.3 eV lower in the search."], "note_on_the_runs": "A run of rough relaxations has up to four, with the time of all and the steps of the longest.", "run_times": ["rough r²SCAN relaxations of a search, in our DFT code, 50 runs (180 atoms): 109 to 2,309 s each on 4 vCPUs (AMD EPYC, Intel Xeon).", "relaxations with a learned potential, and not DFT, 2 runs (180 atoms): 7 to 8 s each on one shared H100.", "r²SCAN relaxation and single point, in our DFT code, 4 runs (180 atoms): 217 to 658 s each on 8 vCPUs (AMD EPYC, Intel Xeon).", "single points in HSE06, DD-PBE0, HISS, with the search for lower states, in our DFT code, 3 runs (180 atoms): 40 to 156 s each on one H100.", "HSE06 relaxation and single point, in our DFT code, 4 runs (180 atoms): 26 to 50 s each on one H100.", "r²SCAN force constants by finite differences, in our DFT code, 3 runs (180 atoms): 223 to 420 s each on 8 vCPUs (AMD EPYC, Intel Xeon).", "the molecule O₂ in each method, in our DFT code (2 atoms): 44 s on one H200.", "the molecule H₂ in each method, in our DFT code (2 atoms): 43 s on one H200.", "single points in HSE06, DD-PBE0, HISS, with the search for lower states, in our DFT code (180 atoms): 1,153 s on 16 vCPUs (Intel Xeon).", "single points in r²SCAN, HSE06, DD-PBE0, HISS, with the search for lower states, in our DFT code (180 atoms): 3,346 s on 32 vCPUs (AMD EPYC).", "single points in HSE06, with the search for lower states, in our DFT code (180 atoms): 42 s on one H100."]}